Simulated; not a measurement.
{"material": "amorphous SiO₂/largely crystalline HfO₂ with an oxide layer of 50% Sr and 50% Ti", "family": "dipole layers between amorphous silica and largely crystalline hafnia", "design": {"dopant": "Sr", "codopant": "Ti", "share": 50}, "added_cations_1e14_per_cm2": {"Sr": 3.63, "Ti": 3.63}, "method": "Learned potentials made this structure. NEP89 quenched the two films, and PET-MAD relaxed them, and then, with every mass set to 25 u, melted the middle of the stack at 5000 K, held it at 3200 K for 4.5 ps, cooled it to 1400 K in 9 ps and then to 100 K, and relaxed it. r²SCAN at 500 eV (PAW, Γ point, dipole correction) then relaxed it for up to 12 steps, towards 0.12 eV/Å. Atoms tagged 0 stayed where the potentials put them, and those tagged 2 moved as one body. The undoped stacks' and crystalline oxides' values were calculated beforehand in the DFT code, with the same PAW files. A threshold shift is the vacuum step of a blank, which is the same stack with a layer of HfO₂, less this stack's.", "check_against_measurements": "This method missed its check: for six elements, differences between mean shifts were 0.32 V off, where 0.25 was allowed and predicting no change gives 0.44. That supports a large change's direction, and not its size. The other quantities are unchecked. Measured with Sr alone, in other stacks: the most negative of five caps of unknown dose (Kirsch et al., Applied Physics Letters, 2008), whose shifts were 0.25 to 0.6 V in size (Sivasubramani et al., VLSI Symposium 2007). Measured with Ti alone, in other stacks: about +0.25 V for 1 nm of its oxide (Maeng et al., Applied Physics Letters 96, 082905, 2010).", "limits": "There is no silicon channel, gate metal or fixed charge, and the layer was put at the interface by hand. The potentials have no explicit long-range electrostatics. PET-MAD's energies favour large dipoles more than r²SCAN's do, so it probably exaggerates differences between layers. The slab's free faces can set its gap. The melt's height is fixed by an assumed volume for each oxide, which the added thickness mostly repeats.", "note": "This is one small glass. Its step scatters from glass to glass by 0.6 to 1.2 V, depending on the layer, so only the mean of many is a prediction. A state's shares are as the DFT code divides it among the atoms, and another division would give other shares.", "zero_of_the_shifts": "The blank only adds HfO₂ to HfO₂, which should shift nothing, yet its vacuum step lies 0.26 ± 0.05 V from that of the stack with no layer, for an unknown cause. So the zero of these shifts is unsure by about that much, and those from the blank were mostly more negative than the measured ones.", "threshold_shift_of_all_cells_V": {"mean": -0.597, "standard_error": 0.075, "cells": 128, "mean_from_the_stack_with_no_layer": -0.332}, "r2SCAN": {"vacuum_step_hafnia_less_silica_eV": -1.447, "slab_gap_eV": 3.52, "highest_filled_state_shares": {"Si": 0.03, "O": 0.93, "Hf": 0.02, "Ti": 0.0, "Sr": 0.01}, "lowest_empty_state_shares": {"Si": 0.01, "O": 0.2, "Hf": 0.03, "Ti": 0.76, "Sr": 0.0}, "threshold_shift_V": -0.394, "largest_force_left_eV_per_angstrom": 0.766, "dopants": {"Sr": {"effective_coordination_number": 6.13, "oxygen_bond_angstrom": 2.582, "share_of_its_oxygens_on_Si": 0.32, "share_of_its_oxygens_on_Hf": 0.77}, "Ti": {"effective_coordination_number": 4.46, "oxygen_bond_angstrom": 1.873, "share_of_its_oxygens_on_Si": 0.38, "share_of_its_oxygens_on_Hf": 0.56}}, "Si_O_Si_bridges": 42, "oxygens_on_one_Si": 12, "O_O_bonds": 0}, "structure_from_the_learned_potentials": {"cell_angstrom": [10.5, 10.5, 29.0], "elements": "Si O O O O Si Si O O O Si O Si O O Si Si O Si Si O O O O O O O Si O O Si O O O O O O O Si O Si Si O O Si O Si O O O O Si O O O O Si O O O Si O O Si O O Si O O Si Si Si O O O O Hf O O Hf Hf O O O O O Hf O O O O O Hf O O O Hf O O O O O O Hf O O Hf Hf Hf O O O O O Hf O O Hf Hf Hf O O Hf O O Hf O O O O Hf Hf O O Hf O Hf O Hf Hf O Hf Hf O Ti O O O O O O Ti Ti Ti Sr O O O Sr O Sr Sr O O", "tags": "11111010010010001101010101001101001111001001101010010010000111100101101111211121121112111212112221221111212212122111111222222121212211222212222211111111111111111111", "positions_angstrom": [[8.748, 3.753, 14.741], [1.512, 0.495, 15.517], [2.382, 9.46, 11.917], [8.385, 0.686, 12.987], [8.275, 5.206, 15.237], [1.683, 9.349, 5.851], [9.521, 6.08, 9.439], [3.358, 4.165, 8.447], [4.925, 0.256, 5.609], [2.817, 8.89, 16.35], [9.61, 0.079, 6.036], [5.833, 0.377, 8.076], [3.221, 1.816, 11.173], [0.012, 7.313, 8.728], [5.95, 8.423, 5.279], [5.747, 9.278, 8.345], [8.631, 3.258, 9.666], [1.056, 4.43, 12.667], [7.364, 8.308, 6.123], [9.104, 2.03, 12.424], [2.105, 6.207, 7.694], [10.421, 3.803, 14.985], [8.967, 1.576, 5.857], [0.084, 1.985, 13.107], [4.511, 8.769, 7.4], [5.401, 8.821, 9.817], [7.072, 8.589, 7.707], [4.584, 9.181, 5.806], [8.503, 3.368, 13.174], [1.695, 1.381, 11.308], [1.116, 0.447, 8.156], [3.376, 3.301, 11.842], [8.209, 4.13, 6.548], [3.106, 8.949, 5.128], [0.309, 8.968, 16.954], [1.842, 5.035, 10.333], [9.121, 2.209, 10.822], [4.162, 0.825, 12.081], [8.014, 2.541, 6.78], [8.266, 6.064, 8.448], [1.353, 9.458, 15.732], [0.682, 6.831, 7.323], [0.907, 7.991, 6.244], [10.347, 9.906, 11.842], [3.847, 9.66, 12.569], [1.533, 2.036, 8.141], [0.877, 3.228, 13.745], [8.243, 2.182, 8.351], [9.825, 4.402, 9.374], [2.145, 10.183, 7.163], [6.48, 2.259, 6.372], [1.219, 10.313, 11.168], [10.131, 0.107, 7.593], [10.202, 5.732, 6.667], [5.135, 5.673, 17.572], [7.892, 6.78, 5.954], [8.597, 5.654, 6.898], [3.987, 2.076, 7.181], [8.492, 9.428, 5.716], [8.858, 6.388, 10.878], [2.41, 4.693, 11.822], [3.703, 6.65, 9.726], [7.461, 4.174, 10.424], [5.31, 1.259, 6.813], [0.48, 10.253, 5.157], [3.711, 1.853, 9.67], [3.064, 2.584, 8.379], [1.231, 10.17, 9.565], [4.582, 8.29, 12.023], [2.675, 5.5, 9.014], [4.859, 7.476, 10.571], [7.392, 5.65, 11.218], [3.53, 5.183, 20.308], [3.96, 10.24, 20.228], [1.833, 9.152, 22.058], [0.083, 0.077, 20.26], [7.407, 6.895, 14.461], [4.261, 1.748, 15.921], [8.832, 9.152, 22.057], [4.626, 10.215, 16.171], [3.778, 7.06, 17.053], [3.584, 8.825, 23.871], [5.183, 8.593, 17.264], [8.468, 0.478, 17.51], [0.241, 7.182, 19.714], [1.829, 1.179, 21.857], [4.3, 2.226, 14.009], [10.464, 4.683, 20.358], [6.183, 1.772, 13.879], [5.332, 3.9, 22.057], [6.889, 10.316, 20.207], [8.833, 3.903, 22.06], [5.366, 9.047, 19.263], [6.502, 10.232, 15.532], [3.582, 1.132, 23.811], [0.081, 6.385, 23.821], [3.584, 10.264, 22.34], [9.925, 2.277, 19.104], [7.083, 6.383, 23.816], [1.834, 3.903, 22.055], [7.446, 2.248, 19.54], [8.804, 8.857, 18.781], [5.115, 3.41, 19.096], [5.318, 5.724, 19.567], [0.085, 3.574, 23.87], [9.133, 10.258, 15.136], [5.332, 7.679, 23.447], [0.082, 10.266, 22.341], [8.774, 3.875, 19.619], [7.081, 3.574, 23.872], [1.778, 3.695, 18.883], [0.082, 8.827, 23.87], [8.83, 1.18, 21.86], [1.985, 6.412, 17.796], [5.505, 1.622, 19.727], [5.288, 0.481, 18.094], [2.962, 6.059, 15.384], [8.724, 0.504, 19.452], [8.757, 7.037, 19.669], [8.832, 7.68, 23.447], [8.834, 6.431, 21.863], [3.584, 6.383, 23.819], [5.332, 2.428, 23.446], [5.33, 1.178, 21.86], [0.082, 1.133, 23.813], [1.276, 1.997, 19.87], [7.081, 8.825, 23.871], [3.961, 7.512, 19.189], [5.33, 6.426, 21.863], [8.899, 5.45, 18.364], [8.832, 2.428, 23.446], [1.832, 7.68, 23.45], [2.083, 0.964, 18.554], [7.172, 5.009, 20.268], [0.083, 5.018, 22.348], [5.333, 9.15, 22.055], [3.583, 5.017, 22.345], [7.083, 1.132, 23.817], [1.682, 5.604, 19.588], [7.083, 5.015, 22.345], [1.831, 6.431, 21.866], [1.833, 2.428, 23.443], [7.084, 10.266, 22.343], [3.582, 3.574, 23.87], [8.947, 9.327, 16.878], [8.334, 7.752, 16.12], [3.367, 5.786, 12.488], [5.438, 6.972, 14.804], [6.094, 6.447, 10.647], [8.062, 2.597, 15.648], [4.082, 9.975, 14.123], [7.553, 0.943, 14.757], [4.196, 5.78, 14.166], [9.686, 9.456, 13.536], [5.925, 3.505, 16.775], [2.31, 2.849, 14.3], [4.834, 4.103, 14.481], [8.478, 8.187, 13.371], [1.728, 9.092, 19.172], [7.193, 5.736, 12.807], [10.483, 6.394, 16.298], [1.894, 2.444, 16.706], [0.68, 8.649, 14.447], [6.63, 7.45, 19.606]]}, "structure_after_r2SCAN": {"cell_angstrom": [10.5, 10.5, 29.0], "elements": "Si O O O O Si Si O O O Si O Si O O Si Si O Si Si O O O O O O O Si O O Si O O O O O O O Si O Si Si O O Si O Si O O O O Si O O O O Si O O O Si O O Si O O Si O O Si Si Si O O O O Hf O O Hf Hf O O O O O Hf O O O O O Hf O O O Hf O O O O O O Hf O O Hf Hf Hf O O O O O Hf O O Hf Hf Hf O O Hf O O Hf O O O O Hf Hf O O Hf O Hf O Hf Hf O Hf Hf O Ti O O O O O O Ti Ti Ti Sr O O O Sr O Sr Sr O O", "tags": "11111010010010001101010101001101001111001001101010010010000111100101101111211121121112111212112221221111212212122111111222222121212211222212222211111111111111111111", "positions_angstrom": [[8.543, 3.509, 14.73], [1.467, 0.254, 15.751], [2.241, 9.253, 11.828], [8.228, 0.484, 12.979], [8.101, 4.996, 15.154], [1.683, 9.349, 5.851], [9.52, 6.044, 9.442], [3.358, 4.165, 8.447], [4.925, 0.256, 5.609], [2.397, 8.425, 16.279], [9.61, 0.079, 6.036], [5.833, 0.377, 8.076], [3.118, 1.669, 11.164], [0.012, 7.313, 8.728], [5.95, 8.423, 5.279], [5.747, 9.278, 8.345], [8.632, 3.2, 9.673], [0.963, 4.171, 12.674], [7.364, 8.308, 6.123], [8.963, 1.83, 12.429], [2.105, 6.207, 7.694], [10.219, 3.602, 14.959], [8.967, 1.576, 5.857], [-0.069, 1.753, 13.143], [4.511, 8.769, 7.4], [5.392, 8.813, 9.814], [7.072, 8.589, 7.707], [4.584, 9.181, 5.806], [8.325, 3.147, 13.159], [1.597, 1.228, 11.348], [1.116, 0.447, 8.156], [3.264, 3.135, 11.855], [8.209, 4.13, 6.548], [3.106, 8.949, 5.128], [-0.097, 8.766, 16.928], [1.837, 4.992, 10.337], [9.051, 2.116, 10.832], [4.03, 0.622, 12.035], [8.014, 2.541, 6.78], [8.266, 6.064, 8.448], [1.028, 9.253, 15.771], [0.682, 6.831, 7.323], [0.907, 7.991, 6.244], [10.204, 9.756, 11.778], [3.683, 9.488, 12.512], [1.533, 2.036, 8.141], [0.741, 2.986, 13.794], [8.243, 2.182, 8.351], [9.819, 4.361, 9.382], [2.145, 10.183, 7.163], [6.48, 2.259, 6.372], [1.091, 10.173, 11.14], [10.131, 0.107, 7.593], [10.202, 5.732, 6.667], [4.478, 5.211, 17.733], [7.892, 6.78, 5.954], [8.597, 5.654, 6.898], [3.987, 2.076, 7.181], [8.492, 9.428, 5.716], [8.84, 6.315, 10.881], [2.304, 4.513, 11.83], [3.697, 6.629, 9.71], [7.426, 4.114, 10.34], [5.31, 1.259, 6.813], [0.48, 10.253, 5.157], [3.635, 1.793, 9.671], [3.064, 2.584, 8.379], [1.188, 10.116, 9.532], [4.516, 8.18, 11.985], [2.675, 5.5, 9.014], [4.866, 7.442, 10.53], [7.36, 5.568, 11.139], [2.73, 4.771, 20.324], [3.229, 9.824, 20.23], [0.989, 8.704, 22.095], [-0.748, -0.349, 20.282], [7.176, 6.633, 14.36], [4.189, 1.347, 15.961], [7.988, 8.704, 22.093], [4.285, 9.752, 16.157], [3.191, 6.633, 17.111], [2.74, 8.378, 23.907], [4.71, 8.062, 17.268], [7.901, 0.171, 17.46], [-0.472, 6.805, 19.662], [0.985, 0.732, 21.893], [4.11, 1.861, 14.094], [9.623, 4.351, 20.39], [5.996, 1.427, 13.787], [4.488, 3.452, 22.093], [6.142, 9.885, 20.248], [7.989, 3.456, 22.097], [4.698, 8.633, 19.272], [6.19, 9.857, 15.532], [2.738, 0.685, 23.848], [-0.763, 5.937, 23.858], [2.74, 9.817, 22.377], [9.042, 1.894, 19.261], [6.239, 5.936, 23.853], [0.99, 3.456, 22.092], [6.535, 1.86, 19.411], [8.095, 8.491, 18.684], [3.897, 2.584, 18.775], [4.522, 5.477, 19.714], [-0.759, 3.126, 23.906], [8.829, 10.023, 15.121], [4.488, 7.232, 23.483], [-0.762, 9.819, 22.378], [7.898, 3.469, 19.774], [6.237, 3.126, 23.908], [0.896, 3.3, 18.942], [-0.762, 8.38, 23.906], [7.986, 0.732, 21.896], [1.36, 5.991, 17.789], [4.596, 1.108, 19.719], [4.62, -0.107, 18.108], [2.642, 5.649, 15.397], [7.925, 0.117, 19.42], [8.06, 6.709, 19.634], [7.988, 7.232, 23.484], [7.99, 5.983, 21.899], [2.74, 5.936, 23.855], [4.488, 1.98, 23.483], [4.486, 0.731, 21.897], [-0.762, 0.686, 23.85], [0.451, 1.628, 19.936], [6.237, 8.377, 23.908], [3.275, 7.159, 19.229], [4.486, 5.979, 21.9], [7.904, 5.036, 18.512], [7.988, 1.981, 23.482], [0.988, 7.233, 23.487], [1.366, 0.631, 18.687], [6.151, 4.403, 20.335], [-0.761, 4.571, 22.384], [4.489, 8.702, 22.091], [2.739, 4.57, 22.382], [6.239, 0.685, 23.854], [0.885, 5.194, 19.576], [6.239, 4.568, 22.381], [0.987, 5.983, 21.902], [0.989, 1.981, 23.479], [6.24, 9.819, 22.38], [2.738, 3.127, 23.907], [8.519, 9.046, 16.819], [8.076, 7.466, 16.011], [3.253, 5.576, 12.558], [5.217, 6.625, 14.721], [6.111, 6.428, 10.561], [7.805, 2.369, 15.619], [3.795, 9.797, 14.083], [7.26, 0.656, 14.811], [3.99, 5.384, 14.249], [9.399, 9.318, 13.444], [5.654, 3.164, 17.018], [2.154, 2.586, 14.402], [4.674, 3.737, 14.614], [8.246, 7.994, 13.307], [1.029, 8.759, 19.231], [7.08, 5.514, 12.71], [10.363, 6.22, 15.845], [1.935, 2.198, 17.028], [0.387, 8.562, 14.405], [5.935, 7.05, 19.764]]}, "run_times": ["melt and quench of 2 cells with the learned potential PET-MAD, 64 runs (164 atoms): 2,207 to 5,026 s each on 4 vCPUs (AMD EPYC, Intel Xeon).", "r²SCAN relaxation, 128 runs (164 atoms): 118 to 1,129 s each on 16 vCPUs (AMD EPYC, Intel Xeon).", "HSE06 single point, 4 runs (164 atoms): 443 to 894 s each on 16 vCPUs (AMD EPYC, Intel Xeon)."]}